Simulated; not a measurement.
{"formula": "CoRhSb6", "space_group": "C2/m", "property": "electric field gradients and quadrupole couplings", "method": {"name": "r²SCAN", "program": "dft", "known_error": "In our tests on 74 crystals, 83 quadrupole couplings of various elements lay typically 10% from the measured ones, and within 25% four times in five, though small ones can be far off."}, "notes": ["The gradients are for atoms at rest. Vzz is the tensor's principal value of largest size. A coupling is the size of eQVzz/h, for the isotope's tabulated quadrupole moment Q (Stone, IAEA, INDC(NDS)-0833, 2021). A site's number counts its element's sites in the structure's order.", "Spin–orbit coupling is left out, which can move the gradients at and beside Sb. In our tests it moved some heavy elements' by next to nothing, and Bi's in Bi₂Se₃ by over half.", "The remaining notes are on the crystal's structure and ground state.", "r²SCAN puts the magnetic metals Cr, Fe and Co too low in energy beside many of their compounds, so one that has been made can seem unstable, most of all where that element is among its competing phases.", "The ground state's two gaps alone don't show whether spin–orbit coupling has inverted the bands."], "caution": "Some of these results are doubtful; see the notes after them.", "values": {"sites": {"Co": {"Vzz_1e21_V_per_m2": -1.86, "asymmetry": 0.46, "isotope": "59Co", "quadrupole_coupling_size_MHz": 18.9, "highest_NQR_line_MHz": 3.96}, "Rh": {"Vzz_1e21_V_per_m2": -2.49, "asymmetry": 0.39}, "Sb1": {"Vzz_1e21_V_per_m2": -17.2, "asymmetry": 0.82, "Vzz_axis": "along b", "isotope": "121Sb", "quadrupole_coupling_size_MHz": 226, "highest_NQR_line_MHz": 61.7}, "Sb2": {"Vzz_1e21_V_per_m2": -16.1, "asymmetry": 0.5, "Vzz_axis": "along b", "isotope": "121Sb", "quadrupole_coupling_size_MHz": 212, "highest_NQR_line_MHz": 60.9}, "Sb3": {"Vzz_1e21_V_per_m2": -16.8, "asymmetry": 0.67, "Vzz_axis": "at 28° to its shortest bond (to Co)", "isotope": "121Sb", "quadrupole_coupling_size_MHz": 221, "highest_NQR_line_MHz": 61.7}, "Sb4": {"Vzz_1e21_V_per_m2": -16.8, "asymmetry": 0.66, "Vzz_axis": "along c", "isotope": "121Sb", "quadrupole_coupling_size_MHz": 221, "highest_NQR_line_MHz": 61.9}}}, "structure": {"cell": {"a": 12.94, "b": 9.188, "c": 9.186, "beta": 134.75}, "sites": [["Co", "4e", 0.25, 0.25, 0], ["Rh", "4f", 0.25, 0.25, 0.5], ["Sb", "4i", 0.1538, 0, 0.3124], ["Sb", "4i", 0.1585, 0, 0.9916], ["Sb", "8j", 0.0061, 0.3369, 0.6624], ["Sb", "8j", 0.1631, 0.3436, 0.1578]], "relaxed_in": "r²SCAN", "starting_structure": "a calculated one from the Alexandria database"}, "ground_state": {"method": "r²SCAN", "program": "dft", "energy_above_hull_meV_per_atom": 5, "magnetic_order": "none"}, "notes_on_the_results": {"notes": ["By Löwdin's projections, Sb1's p orbital along the axis of Vzz holds 1.18 electrons, and the two across it 1.04 each on average; Sb3's p orbital along the axis of Vzz holds 1.19 electrons, and the two across it 1.04 each on average; Sb4's p orbital along the axis of Vzz holds 1.19 electrons, and the two across it 1.04 each on average. These counts move charge from anions to cations, so they compare only between sites with like neighbours, and to about 0.03 electron. In our tests an imbalance of under 0.2 electron followed the gradient poorly.", "Where the asymmetry is near 1, Vzz's sign and axis say little.", "The remaining notes are on the crystal's structure and ground state.", "In r²SCAN, a gap as narrow as this crystal's is often half the real one, or less."]}, "run_times": {"this_property": ["r²SCAN single point with electric field gradients, 2 runs (16 atoms): 25 s (500 k-points) and 56 s (256 k-points) on 16 vCPUs.", "r²SCAN single point (16 atoms, 256 k-points): 76 s on 16 vCPUs (Intel Xeon).", "Together these used 42 vCPU-minutes."]}}